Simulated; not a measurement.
{"formula": "RaEuBr4", "space_group": "C2/c", "property": "relaxed structure and formation energy", "method": {"name": "r²SCAN+rVV10", "program": "dft", "known_error": "On compounds with a large volume per atom in our tests, it missed measured formation enthalpies by 0.06 eV per atom and volumes by 1.7% on average."}, "notes": ["DFT took every step of the relaxation. No distortion of lower symmetry was looked for, except any that an order of spins or orbitals brings, so the crystal may be unstable against one.", "The values with spin–orbit coupling rest on a further run, with no atom moved and the spins started along c. All the others leave it out.", "The hull is built from a list of measured and predicted phases of these elements, in the same method. Most of those were relaxed by a learned potential and then loosely by DFT, which in a few left the potential's cell as it was.", "A label such as Br1 counts that element's sites, in the structure's order.", "The formation energy is relative to bcc Ra, distorted bcc Eu (antiferromagnetic in r²SCAN+rVV10) and solid Br₂.", "Our list of phases has no other structure of this formula, so none was compared.", "Nearly all the compounds of Ra from which the hull is built are copies of like elements' compounds, so a missing competing phase is likelier than usual.", "r²SCAN can make the volume of a compound of divalent Eu 5% too small.", "Radium has no stable isotope, so this crystal is radioactive.", "With spin–orbit coupling a gap in r²SCAN+rVV10 is usually too narrow, so it needn't be nearer the real one than the gap without.", "r²SCAN+rVV10 can choose the wrong magnetic order, or give one to a crystal that really has none."], "caution": "Some of these results are doubtful; see the notes after them.", "structure": {"cell": {"a": 9.862, "b": 14.052, "c": 7.313, "beta": 123.18}, "sites": [["Ra", "4e", 0, 0.1359, 0.25], ["Eu", "4e", 0, 0.5064, 0.25], ["Br", "8f", 0.1082, 0.33, 0.5726], ["Br", "8f", 0.2091, 0.0625, 0.7784]], "relaxed_in": "r²SCAN+rVV10", "before_relaxation": {"source": "a guess, made by putting other elements into a structure that a learned potential had relaxed, and scaling its cell", "space_group": "C2/c", "cell": {"a": 10.027, "b": 14.352, "c": 7.403, "beta": 124.96}, "sites": [["Ra", "4e", 0, 0.1358, 0.25], ["Eu", "4e", 0, 0.5046, 0.25], ["Br", "8f", 0.12, 0.3236, 0.5778], ["Br", "8f", 0.1948, 0.0583, 0.7571]]}}, "values": {"formation_energy_eV_per_atom": -2.369, "energy_above_hull_meV_per_atom": 51, "cohesive_energy_eV_per_atom": 4.04, "band_gap_eV": 0.62, "gap_is_direct": true, "least_direct_gap_eV": 0.62, "density_g_per_cm3": 5.46, "volume_Å3_per_atom": 35.34, "magnetic_order": "ferromagnetic", "kind_of_order_is_decided_in_this_method": false, "net_moment_μB_per_formula_unit": 7.0, "formation_energy_with_spin_orbit_eV_per_atom": -2.362, "band_gap_with_spin_orbit_eV": 0.32, "dimensions_of_bonding": 3, "is_polar": false, "nearest_neighbours_Å": {"Eu–Br": 3.1, "Ra–Br": 3.37}, "neighbours": {"Ra": "8 Br at 3.37 to 3.41 Å", "Eu": "8 Br at 3.10 to 3.18 Å and 2 Eu at 3.66 Å [EuBr₈ square antiprism]", "Br1": "2 Eu at 3.10 and 3.18 Å and 2 Ra at 3.37 and 3.38 Å", "Br2": "2 Eu at 3.14 and 3.15 Å and 2 Ra at 3.39 and 3.41 Å"}, "lowest_mixture_of_other_formulas": [{"formula": "EuBr2", "space_group": "P4/n", "share_of_atoms": 0.5, "formation_energy_eV_per_atom": -2.329, "structure_is_from": "the Materials Project"}, {"formula": "RaBr2", "space_group": "Pnma", "share_of_atoms": 0.5, "formation_energy_eV_per_atom": -2.511, "structure_is_by_analogy": true}], "energy_above_that_mixture_meV_per_atom": 51}, "notes_on_the_results": {"notes": ["Through its 8 Br, Ra shares faces with 2 Eu, edges with 4 Ra and 3 Eu, and corners with 4 Eu. Through its 8 Br, Eu shares faces with 2 Ra and 2 Eu, edges with 3 Ra, and corners with 4 Ra.", "The magnetic order is undecided, since the lowest states are too close to rank with confidence.", "The band gap is direct, at Γ. Both edges of the gap belong to the majority spin. r²SCAN puts europium's filled 4f states too high, so the real gap may be much wider than r²SCAN's."]}, "run_times": {"relaxation_and_ground_state": ["r²SCAN+rVV10 single point, 3 runs (12 atoms, spin-polarised): from 2.1 min (32 k-points, light settings) to 3.2 min (3×3×3 k-mesh) on 4 vCPUs (Intel Xeon), summing to 7.4 min.", "r²SCAN+rVV10 single point, 12 runs (spin-polarised): from 21 s (24 atoms, 16 k-points, light settings) to 1.9 min (12 atoms, 128 k-points) on 16 vCPUs, summing to 9.3 min.", "r²SCAN+rVV10 relaxation, 4 runs (spin-polarised): from 87 s (12 atoms, 90 k-points, 2 steps) to 5.8 min (24 atoms, 64 k-points, 2 steps) on 16 vCPUs (Intel Xeon), summing to 13 min.", "r²SCAN+rVV10 single point with band energies, 3 runs (12 atoms, spin-polarised): from 77 s (36 k-points, bands at 13 k-points) to 1.9 min (128 k-points, bands at 113 k-points) on 16 vCPUs (Intel Xeon), summing to 5.0 min.", "r²SCAN+rVV10+SOC single point with band energies, 2 runs (12 atoms, 36 k-points): 3.5 min (bands at 13 k-points) and 5.8 min (with a search for the band edges over many further k-points) on 16 vCPUs.", "Together these used 10 vCPU-hours."]}}